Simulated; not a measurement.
{"formula": "IrBiAs", "space_group": "P2_1/c", "property": "Seebeck coefficient against doping and temperature", "of": {"carriers": "electrons"}, "method": {"name": "Boltzmann equation at a constant relaxation time, on HSE06's bands with spin–orbit coupling, as our own script fitted them to its levels and r²SCAN's", "program": "The DFT code and BoltzTraP2 26.3.1", "known_error": "In our tests on 16 doped crystals with gaps under 1 eV in r²SCAN, it missed 66 measured coefficients by 20 μV/K in the median, and nine in ten by under 70."}, "notes": ["BoltzTraP2 interpolated the bands from 692 k-points that symmetry leaves distinct, and misses further points near the edges by about 5 meV.", "Each mass is that of one parabolic band with as many electrons and the same conductivity or Seebeck coefficient. Those are of the electrons alone, and count the undoped crystal's own among them.", "The values without an axis are for grains of all orientations side by side. In so low a symmetry the axes are the conductivity's principal ones, which are found anew at each doping and temperature.", "While one sign of carrier conducts, the coefficient depends on how the relaxation time changes with energy, and not on its length. The second set of values has scattering in proportion to the density of states, which in doped crystals missed measurements by more, nearly always falling short, and sometimes had the wrong sign.", "Doping only moves the Fermi level in the static crystal's bands, which is crude at 10²¹ per cm³. Phonon drag and polarons are left out, and whether the crystal can be so doped or so heated isn't calculated.", "The remaining notes are on the crystal's structure and ground state.", "Without spin–orbit coupling, the gap in r²SCAN of a compound of Pb, Bi or Po can be far wider than the real one, as it is in PbTe and Bi₂Te₃."], "caution": "Some of these results are doubtful; see the notes after them.", "structure": {"cell": {"a": 6.546, "b": 6.465, "c": 6.573, "beta": 113.89}, "sites": [["Ir", "4e", 0.2051, 0.0162, 0.2018], ["Bi", "4e", 0.3464, 0.6293, 0.1345], ["As", "4e", 0.1484, 0.139, 0.8288]], "relaxed_in": "r²SCAN", "starting_structure": "a calculated one from the Alexandria database"}, "values": {"net_doping_per_cm3": [1e+18, 1e+19, 1e+20, 1e+21], "seebeck_coefficient_microvolt_per_K": {"300 K": [-429, -235, -76, -36], "600 K": [-55, -291, -144, -68], "900 K": [18, -110, -199, -96]}, "seebeck_coefficient_with_scattering_by_density_of_states_microvolt_per_K": {"300 K": [-394, -202, -45, 16], "600 K": [-187, -255, -85, 15], "900 K": [-108, -166, -119, 7]}, "seebeck_coefficient_by_axis_microvolt_per_K": {"best conducting": {"300 K": [-416, -244, -81, -35], "600 K": [34, -312, -151, -64], "900 K": [108, -200, -206, -88]}, "second": {"300 K": [-438, -222, -63, -36], "600 K": [-182, -268, -128, -68], "900 K": [-100, -36, -182, -96]}, "third": {"300 K": [-450, -258, -90, -37], "600 K": [27, -282, -160, -82], "900 K": [74, -39, -214, -127]}}, "conductivity_over_relaxation_time_1e18_per_ohm_m_s": {"300 K": [0.067, 0.68, 7.1, 54], "600 K": [0.25, 0.73, 6.8, 49], "900 K": [1.3, 1.5, 6.3, 45]}, "conductivity_over_relaxation_time_by_axis_1e18_per_ohm_m_s": {"best conducting": {"300 K": [0.093, 0.93, 11, 89], "600 K": [0.33, 1.1, 11, 81], "900 K": [1.7, 2.0, 10, 71]}, "second": {"300 K": [0.091, 0.93, 8.0, 51], "600 K": [0.3, 0.88, 7.3, 46], "900 K": [1.6, 1.8, 6.6, 42]}, "third": {"300 K": [0.018, 0.18, 2.5, 22], "600 K": [0.11, 0.25, 2.5, 21], "900 K": [0.66, 0.67, 2.5, 20]}}, "undoped_seebeck_coefficient_microvolt_per_K": {"300 K": 120, "600 K": 69, "900 K": 35}, "undoped_seebeck_coefficient_with_scattering_by_density_of_states_microvolt_per_K": {"300 K": -94, "600 K": -102, "900 K": -98}, "undoped_seebeck_coefficient_by_axis_microvolt_per_K": {"best conducting": {"300 K": 260, "600 K": 169, "900 K": 124}, "second": {"300 K": -71, "600 K": -72, "900 K": -85}, "third": {"300 K": 95, "600 K": 110, "900 K": 87}}, "undoped_conductivity_over_relaxation_time_1e18_per_ohm_m_s": {"300 K": 0.0031, "600 K": 0.24, "900 K": 1.3}, "undoped_conductivity_over_relaxation_time_by_axis_1e18_per_ohm_m_s": {"best conducting": {"300 K": 0.0048, "600 K": 0.34, "900 K": 1.8}, "second": {"300 K": 0.0033, "600 K": 0.28, "900 K": 1.6}, "third": {"300 K": 0.0013, "600 K": 0.11, "900 K": 0.67}}, "undoped_carriers_of_each_sign_per_cm3": {"300 K": 2e+16, "600 K": 1.6e+18, "900 K": 1e+19}, "fermi_level_above_the_conduction_band_bottom_eV": {"300 K": [-0.07, 0.0, 0.13, 0.43], "600 K": [-0.14, -0.06, 0.11, 0.41], "900 K": [-0.14, -0.1, 0.07, 0.38]}, "conductivity_mass_in_electron_masses": {"300 K": [0.42, 0.41, 0.4, 0.52], "600 K": [0.41, 0.41, 0.41, 0.57], "900 K": [0.43, 0.43, 0.45, 0.63]}, "seebeck_mass_in_electron_masses": {"300 K": [0.61, 0.6, 0.56, 1.2], "600 K": [0.6, 0.6, 0.62, 1.2], "900 K": [0.67, 0.68, 0.73, 1.1]}, "highest_power_factor_over_relaxation_time_1e10_W_per_m_K2_s": {"300 K": 7.4, "600 K": 23, "900 K": 42}, "doping_at_that_power_factor_per_cm3": {"300 K": 7e+20, "600 K": 8e+20, "900 K": 8e+20}, "seebeck_coefficient_at_that_power_factor_microvolt_per_K": {"300 K": -43, "600 K": -76, "900 K": -104}, "with_a_coefficient_of_at_least_100_microvolt_per_K": {"highest_power_factor_over_relaxation_time_1e10_W_per_m_K2_s": {"300 K": 4.6, "600 K": 17}, "doping_at_that_power_factor_per_cm3": {"300 K": 4e+19, "600 K": 3e+20}, "seebeck_coefficient_at_that_power_factor_microvolt_per_K": {"300 K": -136, "600 K": -101}}, "gap_of_these_bands_eV": 0.35}, "ground_state": {"method": "r²SCAN", "program": "dft", "energy_above_hull_meV_per_atom": 0, "magnetic_order": "none"}, "notes_on_the_results": {"notes": ["The bands are r²SCAN's, corrected by a fit to HSE06's own levels at 39 k-points. Near the edges the fit misses a point that is left out of it by about 8 meV, on average.", "The bands have a gap of 0.35 eV, against a gap of 0.16 eV in r²SCAN with spin–orbit coupling. HSE06 was made self-consistent on a thin k-mesh, which can widen a narrow gap by about 0.05 eV.", "Within 0.3 eV of their bottom, the conduction bands have minima at the zone-boundary point k = (0.5, 0.5, −0.5) (one valley) and at a point near k = (0.62, 0.5, −0.37) (2 valleys, 0.29 eV higher). Here k is in the reciprocal axes of the conventional cell. Valleys with a barrier of under 15 meV between them count as one.", "The undoped crystal's own electrons and holes change the coefficient by 10 μV/K or more up to 10¹⁹ per cm³ at 600 K and up to 10¹⁹ at 900 K, and the second set's often at heavier doping and lower temperature too. Those values, of which some even have their sign reversed, hang on the gap, and on giving electrons and holes the same relaxation time.", "The undoped values hang on the gap, and the coefficient above all on the assumption that electrons and holes have the same relaxation time. At 300, 600 and 900 K the two sets disagree even in its sign, so the bands alone don't settle it. At 300 K they hold only for a perfect crystal, since a real one's defects can outnumber so few carriers.", "The highest power factor is sought among the dopings of 10¹⁷ to 10²¹ per cm³ that give the coefficient the carriers' own sign, and leave the Fermi level within 0.5 eV of the gap. At 300 and 600 K its coefficient is under 100 μV/K in size, so the carriers' own conduction of heat would leave a poor thermoelectric."]}, "run_times": {"this_property": ["r²SCAN+SOC single point with band energies, 15 runs (12 atoms, 72 k-points): from 15 s (bands at 28 k-points) to 89 s (bands at 68 k-points) on 16 vCPUs, summing to 14 min.", "Gaussian-process model of a hybrid's correction to the bands, 3 runs: 2 s each on 4 vCPUs (AMD EPYC), summing to 6 s.", "HSE06+SOC single point with band energies, 4 runs (12 atoms, 20 k-points, light settings): from 1.8 min (bands at 6 k-points) to 2.7 min (bands at 9 k-points) on 32 vCPUs (Intel Xeon), summing to 8.8 min.", "BoltzTraP2, band interpolation and Boltzmann transport (12 atoms, 8 bands, 692 irreducible k-points): 19 s on 4 vCPUs (AMD EPYC).", "BoltzTraP2, band interpolation and search for valleys (12 atoms, 8 bands, 692 irreducible k-points): 22 s on 4 vCPUs (AMD EPYC).", "Together these used 8.5 vCPU-hours."]}}